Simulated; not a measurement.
{"step": "Ni(CH2CHCH)* → Ni* + CH2CHCH*", "face": "NiSi(010)", "about": "Part of a network of reactions for the thermal atomic layer deposition of NiSi on itself. The slab was cut from the crystal at rev-vdW-DF2's lattice (a = 5.156, b = 3.364, c = 5.600 Å), and is 6.7 Å thick, with its lowest 40% of atoms held and Ni and Si outermost. In rev-vdW-DF2 its surface energy is 16% above that of the lowest face that was tried, (111), at chemical potentials midway between those of the film's equilibria with its two neighbouring solids. In rev-vdW-DF2's tests of this slab with Cl, CO and an adatom, a finer k-mesh than the energies' moved an energy of adsorption by up to 0.01 eV (0.9%), a wider cell (where the site was the same) by 0.05 eV (3.9%), and more held layers by 0.03 eV (2.3%), where the percentages are of those energies' mean size. Large adsorbates in the wide cell also shift the top atoms sideways, by up to 0.5 Å, which those tests don't cover. ", "method": "Plane-wave PAW DFT in our DFT code. rev-vdW-DF2 made the structures and vibrations, from starts that learned potentials proposed, and r²SCAN+rVV10, optB88-vdW and RPBE are single points on those structures. optB88-vdW is close kin to rev-vdW-DF2, so their agreement shows little, and RPBE has no dispersion, so it binds large fragments too weakly. A star marks what is adsorbed. Each fragment is alone in its cell on a clean face, where a film that grows is crowded and rough. Energies are electronic, with no zero-point energy unless they say so. The slab is Ni40Si40, with its lowest 32 atoms held, in a cell of 1.16 nm² by 22.5 Å, with a dipole correction. Its k-mesh is 2×2 shifted for structures and 3×3 shifted for energies, which are extrapolated from a Gaussian smearing of 0.2 eV. Each energy had a search for lower electronic states. rev-vdW-DF2's also tested for a magnet, and the other methods have spin only where it found one. Wavenumbers are with the slab held still, so by the reduced mass the stretch of a bond to one of its atoms is too low, by up to about half where that atom is much the lighter. Reactants and products are each at their lowest found, and apart, from runs that aren't among those timed here. Atoms count as bonded within 1.22 times the sum of their covalent radii plus 0.1 Å, and hollows of different stacking aren't told apart.", "search": "The learned potential PET-MAD began 32 scans, and refined the lowest, which it also tried at 24 other places. Another learned potential climbed from 32 copies of the lowest tops. DFT tried 3 of the lowest paths, and a lower one may exist. Moves between sites and conformers are taken to be faster than the step. One calculator jumped between all these structures, which is the likely cause of any warning on its trajectory's energy.", "known_errors": ["Against 15 barriers of small molecules on Ru, Rh, Ir and NiAl, derived from measurements (three are those of functionals that match molecular beams, one of them RPBE), the mean absolute error was 0.41 eV (46% of the mean size) in rev-vdW-DF2, 0.50 (55%) in r²SCAN+rVV10, 0.35 (39%) in optB88-vdW and 0.16 (18%) in RPBE. On average rev-vdW-DF2 put the 7 from the gas 0.56 eV (77%) too low, the 5 splittings on the surface 0.29 eV (31%) too low and the 3 recombinations 0.28 eV (22%) too high. In rev-vdW-DF2, 29 differences between them of over 0.2 eV (0.87 on average) were 58% off, and 86% had the right sign. So rev-vdW-DF2 missed our pass mark (0.2 eV and 25%, with differences under 50% off and 85% right in sign). RPBE met it. Trends between faces are barely tested. No measured case had a halogen, a precursor or a large ligand, or was on Mo or a silicide.", "In all 26 whole reactions that were checked against tabulated enthalpies (of metal halides, carbonyls and RuO₄), all four methods put the way from the gaseous precursor to the film too far uphill, by a mean 1.6 to 1.9 eV a molecule (47% to 57% of the mean size). Their spread doesn't show this error, and how it's shared among the steps is unknown.", "A random 162 steps were searched again on PET-MAD alone, about three times as hard and from another seed. In rev-vdW-DF2 its top was over 0.1 eV lower (about 14% of a typical barrier) in 24, and that much higher in 11. Only 10 of the lower ones were converged saddles that lead to the products, and those were at most 0.5 eV lower.", "As a test of the program alone, VASP made r²SCAN+rVV10 single points on the same structures for 1099 steps of smaller fragments without spin. Its barriers differed from our DFT code's by a mean 0.004 eV (0.6% of their mean size), and by at most 0.03."], "outcome": "The top is a saddle that was converged on DFT's forces, with a negative curvature along its mode. DFT relaxations from its two sides gave the structures before and after it. Those could stop at 0.05 eV/Å, so either may be a shelf and no true minimum.", "top_above_the_reactants_eV": {"rev-vdW-DF2": 0.81, "r²SCAN+rVV10": 0.91, "optB88-vdW": 0.78, "RPBE": 0.81, "range": "0.13 eV, 16% of their mean size (0.13 eV without RPBE)"}, "reaction_energy_eV": {"rev-vdW-DF2": -0.13, "r²SCAN+rVV10": -0.2, "optB88-vdW": -0.11, "RPBE": 0.03, "range": "0.23 eV, 196% of their mean size (0.09 eV without RPBE)", "signs": "too near zero to tell"}, "rates": {"about": "By transition-state theory, at kT/h over the highest in free energy of the top and the two sides, with no tunnelling, diffusion or count of equivalent paths. Where two fragments meet, a constant is per site, and is to be multiplied by both coverages. The adsorbate's atoms vibrate harmonically on a rigid slab, with imaginary modes and those under 50 cm⁻¹ raised to that, which understates the entropy of what is loosely bound.", "°C": [200, 300, 400], "forward": {"rev-vdW-DF2_zero_point_change_to_the_top_eV": -0.04, "rev-vdW-DF2_prefactor_over_the_top_at_300_°C_per_s": "5.7e+12", "log10_rate_constant_per_s": {"rev-vdW-DF2": [4.5, 6.0, 7.0], "r²SCAN+rVV10": [3.4, 5.0, 6.2], "optB88-vdW": [4.8, 6.2, 7.2], "RPBE": [4.5, 6.0, 7.0], "range": [1.4, 1.2, 1.0], "range_without_RPBE": [1.4, 1.2, 1.0]}}, "backward": {"rev-vdW-DF2_zero_point_change_to_the_top_eV": -0.02, "rev-vdW-DF2_prefactor_over_the_top_at_300_°C_per_s": "2.4e+13", "log10_rate_constant_per_s": {"rev-vdW-DF2": [3.6, 5.3, 6.6], "r²SCAN+rVV10": [1.6, 3.8, 5.2], "optB88-vdW": [4.0, 5.7, 6.9], "RPBE": [5.2, 6.7, 7.7], "range": [3.6, 2.9, 2.5], "range_without_RPBE": [2.4, 1.9, 1.7]}}}, "in_rev-vdW-DF2": {"apart": {"Ni(CH2CHCH)*": "Ni to 4 Ni and 3 Si; C to 1 Si (×2)", "Ni*": "Ni to 4 Ni and 3 Si", "CH2CHCH*": "C to 1 Ni and 1 Si; C to 1 Si (×2)"}, "along_the_path": {"before": {"eV_against_the_top_on_the_structures_mesh": -0.7, "parting_Ni1–C2_Å": 1.91, "bonded": "Ni to 4 Ni and 3 Si; C to 1 Ni; C to 1 Si"}, "top": {"eV_against_the_top_on_the_structures_mesh": 0.0, "parting_Ni1–C2_Å": 3.12, "bonded": "Ni to 4 Ni and 3 Si; C to 1 Ni; C to 1 Si"}, "after": {"eV_against_the_top_on_the_structures_mesh": -0.31, "parting_Ni1–C2_Å": 3.85, "bonded": "Ni to 4 Ni and 3 Si; C to 2 Ni; C to 1 Si"}}, "at_the_top": {"bonds_to_the_slab_Å": {"Ni1–Si(s)": [2.17, 2.19, 2.33], "Ni1–Ni(s)": [2.37, 2.61, 2.62, 2.62], "C2–Ni(s)": [1.93], "C6–Si(s)": [1.91]}, "own_bonds_Å": {"C2–H3": 1.1, "C2–C4": 1.35, "C4–H5": 1.1, "C4–C6": 1.49, "C6–H7": 1.11, "C6–H8": 1.11}, "bader_charge_e": -1.19, "bader_charges_e": {"Ni1": -0.33, "C2": -0.27, "H3": 0.03, "C4": -0.04, "H5": 0.03, "C6": -0.65, "H7": 0.02, "H8": 0.02}, "work_function_eV": {"clean": 5.01, "with_it": 4.75}, "d_band_centre_of_the_bonded_atoms_when_clean_eV": -2.02, "largest_move_of_a_slab_atom_Å": 0.33, "wavenumbers_cm-1": "101i 136 157 168 223 236 255 403 494 583 682 727 891 931 1052 1061 1171 1235 1352 1506 2895 2925 2988 3027", "structure_Å": "Ni1 0.00 0.00 0.47; C2 1.78 -2.05 2.00; H3 2.60 -1.64 2.59; C4 0.83 -2.78 2.63; H5 0.89 -2.92 3.72; C6 -0.30 -3.41 1.89; H7 -0.39 -4.49 2.11; H8 -1.29 -2.97 2.14; Si(s) 1.05 0.06 -1.61; Ni(s) -0.57 -1.56 -1.56; Ni(s) -1.19 1.03 -1.61; Si(s) 0.12 2.14 0.08; Si(s) -2.06 -0.61 0.07; Ni(s) 1.82 -1.49 0.15; Ni(s) 2.30 1.12 -0.08; Si(s) 0.16 -3.11 0.07"}}, "run_times": ["a search for a fragment's poses with the learned potential PET-MAD (88 atoms): 626 s on 16 vCPUs (AMD EPYC).", "a search for a step's saddles with the learned potential PET-MAD (88 atoms): 1,228 s on 16 vCPUs (Intel Xeon).", "rev-vdW-DF2 search for a saddle and its ends in our DFT code, with the learned potential PET-MAD choosing the steps, 2 runs (88 atoms): 894 to 5,174 s each on 16 vCPUs (Intel Xeon).", "rev-vdW-DF2 relaxation of a slab in our DFT code (80 atoms): 40 s on 16 vCPUs (Intel Xeon).", "rev-vdW-DF2 single point on a slab in our DFT code, with a search for lower electronic states, 3 runs (80 to 88 atoms): 25 to 855 s each on 16 vCPUs (AMD EPYC, Intel Xeon).", "r²SCAN+rVV10 single point on a slab in our DFT code, with a search for lower electronic states, 2 runs (80 to 88 atoms): 186 to 243 s each on 16 vCPUs (AMD EPYC, Intel Xeon).", "optB88-vdW single point on a slab in our DFT code, with a search for lower electronic states, 2 runs (80 to 88 atoms): 48 to 80 s each on 16 vCPUs (Intel Xeon).", "RPBE single point on a slab in our DFT code, with a search for lower electronic states, 2 runs (80 to 88 atoms): 28 to 44 s each on 16 vCPUs (AMD EPYC).", "searches for saddles and their ends with a learned potential, and not DFT (88 atoms): 20 s on one shared H100.", "rev-vdW-DF2 force constants of an adsorbate by finite differences in our DFT code, 2 runs (88 atoms): 656 to 687 s each on 16 vCPUs (Intel Xeon)."]}